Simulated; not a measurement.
{"material": "amorphous Al₈₄Nb₁₆ oxide", "nominal_atomic_percent": {"Al": 31.58, "Nb": 6.02, "O": 62.41}, "how_its_cells_were_made": "The learned potential PET-MAD-S 1.6 cooled 6 melts of about 101 atoms (starting temperature 3200 to 3600 K) at 70 to 78 K/ps, with its pressure corrected to DFT's, to 45% of their starting temperature, and then to 300 K in a few ps. VASP, in r²SCAN+rVV10 without spin, then relaxed each glass's atoms and volume at 0 K. Springs kept the hot anions from pairing. So fast a quench leaves more disorder than a real glass has, and the composition may really crystallise or unmix.", "cell": "Number 2 of 6. One cell's values scatter about the glass's.", "atoms_in_the_cell": {"Al": 32, "Nb": 6, "O": 63}, "structure": {"method": "A learned potential's quench, last relaxed in r²SCAN+rVV10 by our DFT code.", "cubic_cell_side_angstrom": 10.323, "positions_angstrom": {"Al": [[1.0, 0.28, 2.27], [1.98, 8.32, 6.41], [6.94, 0.08, 9.18], [1.33, 6.23, 8.35], [3.72, 6.48, 9.97], [1.04, 5.0, 3.81], [5.21, 7.26, 2.27], [7.49, 8.9, 1.58], [4.69, 5.0, 7.56], [6.31, 7.13, 9.47], [9.93, 6.58, 5.7], [1.2, 1.85, 0.04], [8.9, 2.61, 9.3], [2.85, 3.72, 9.24], [9.16, 7.33, 9.74], [1.87, 0.64, 6.58], [2.57, 4.23, 1.8], [1.71, 9.06, 9.65], [4.78, 1.86, 7.46], [0.07, 4.91, 0.4], [5.87, 9.69, 4.05], [4.46, 7.29, 5.48], [3.88, 0.74, 10.1], [9.9, 10.13, 8.27], [6.59, 1.7, 1.0], [8.05, 5.21, 7.98], [4.42, 4.83, 4.22], [9.97, 7.52, 2.53], [7.44, 8.32, 7.1], [3.9, 1.68, 2.68], [4.37, 9.43, 7.96], [6.81, 5.62, 5.69]], "Nb": [[9.16, 9.94, 4.93], [6.39, 2.44, 4.44], [7.42, 4.84, 1.24], [9.34, 2.63, 2.87], [2.7, 8.75, 3.61], [10.04, 3.32, 6.03]], "O": [[10.13, 1.35, 9.19], [0.77, 7.18, 6.97], [3.63, 0.63, 6.9], [4.35, 3.38, 8.16], [4.92, 6.49, 3.83], [7.3, 10.18, 4.97], [1.62, 0.09, 0.56], [6.22, 3.47, 1.28], [7.63, 7.94, 0.13], [7.35, 1.89, 9.58], [1.16, 2.28, 6.52], [0.96, 8.76, 2.61], [8.15, 9.8, 8.03], [8.52, 2.58, 4.92], [6.36, 4.38, 4.51], [2.67, 0.37, 3.1], [3.64, 8.14, 6.99], [0.11, 1.77, 1.55], [4.43, 8.97, 4.68], [6.08, 8.78, 2.6], [2.79, 4.87, 3.48], [4.32, 5.47, 5.91], [8.56, 5.51, 6.09], [0.01, 6.5, 3.93], [5.07, 7.23, 0.5], [2.13, 7.27, 9.61], [5.97, 2.08, 6.18], [9.73, 0.46, 6.45], [6.02, 8.73, 8.34], [2.77, 1.9, 9.42], [9.03, 3.73, 0.37], [3.41, 4.86, 0.37], [2.62, 5.11, 8.14], [7.12, 0.0, 0.64], [2.5, 7.37, 4.91], [0.91, 4.8, 1.96], [0.65, 4.93, 5.76], [4.89, 6.32, 8.66], [8.6, 4.33, 2.76], [6.34, 7.37, 5.94], [1.57, 9.69, 5.36], [9.0, 8.2, 5.77], [9.64, 6.56, 1.06], [10.19, 8.76, 9.5], [9.03, 3.6, 7.79], [8.73, 8.72, 2.81], [10.11, 5.81, 9.11], [7.3, 5.41, 9.71], [5.31, 0.96, 3.68], [3.49, 9.45, 9.49], [6.48, 4.84, 7.24], [5.26, 0.72, 8.75], [0.4, 3.28, 4.06], [10.09, 0.63, 3.63], [7.56, 1.81, 2.67], [2.64, 2.52, 1.75], [1.39, 9.77, 7.87], [6.75, 6.25, 2.12], [4.57, 3.1, 3.7], [8.07, 7.06, 8.17], [1.16, 3.65, 9.96], [4.83, 1.22, 1.15], [3.45, 7.86, 2.24]]}}, "density": {"method": "The volume that VASP's r²SCAN+rVV10 gave after the learned potential's quench.", "known_error": "It was 4% from the measured density (root mean square) in 45 oxide glasses and dense films.", "g_per_cm3": 3.67}, "thermal_conductivity": {"method": "Calculated by the harmonic theory of Allen and Feldman, in r²SCAN+rVV10 without spin, by our plane-wave PAW DFT code. That relaxed the cell's atoms again at its volume, to 0.003 eV/Å, and found its force constants by perturbation theory, at 500 eV and Γ. They were interpolated to 4×4×4 wavevectors, with the long-ranged forces of the Born charges. A mode's diffusivity sums its couplings to the others by the heat flux, and we gave that sum's delta function a Gaussian's standard deviation of 1.5 meV, which is four spacings of the lower half of the modes. The modes have Bose–Einstein statistics, and the structure is frozen at every temperature. Anharmonicity, the long free paths of sound waves, any electrons' heat and a film's interfaces are left out.", "known_error": "It usually reads low, and it failed its check on films. For about 55 bulk oxide glasses at room temperature, it gave a median 0.8 of the measured value, and 0.65 to 1.1 for eight in ten. About a quarter of those were measured as diffusivities, which we multiplied by our own heat capacities. For 19 oxide and nitride films the median was 0.8 too, but that range was 0.5 to 1.6, and it predicted the changes between one laboratory's films no better than assuming none. In–Zn and In–Ga–Zn oxides read 0.45 to 0.75, and no oxide of Hf or Zr could be checked. Other temperatures are nearly unchecked, and the cold values can be much lower still, as Si₃N₄'s was at 100 K.", "at_300_k_w_per_m_k": 1.33, "along_x_y_and_z_at_300_k_w_per_m_k": [1.39, 1.36, 1.25], "by_temperature_w_per_m_k": {"100 K": 0.49, "150 K": 0.788, "200 K": 1.02, "250 K": 1.2, "300 K": 1.33, "400 K": 1.5, "500 K": 1.6, "600 K": 1.66}}, "dielectric_response": {"method": "Perturbation theory in r²SCAN+rVV10 by our DFT code, on a shifted 2×2×2 mesh, with the ions' part from the harmonic modes at Γ. One soft mode can dominate that part in a cell.", "known_error": "These weren't themselves checked against measurements. In 356 oxide cells both constants were a median 2% above those of a method in VASP, whose static constant erred by about 25% against measured oxides. That one was 1.6 to 1.8 times too high for five of nine films with much La or Zr, and only 0.4 to 0.6 of the four highest measured constants, those of Nb₂O₅, SrTa₂O₆, LaLuO₃ and a bismuth borate.", "electronic_dielectric_constant": 3.26, "static_dielectric_constant": 11.1, "mean_born_charges_e": {"Al": 2.93, "Nb": 4.98, "O": -1.96}}, "run_times": ["r²SCAN+rVV10 relaxation, perturbation theory with a field and Allen–Feldman sums in our DFT code (101 atoms): 367 s on 16 vCPUs (AMD EPYC)."]}